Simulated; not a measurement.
{"formula": "TlUSbO6", "space_group": "Imma", "property": "relaxed structure and formation energy", "method": {"name": "r²SCAN", "program": "dft", "known_error": "On compounds of Pa to Cm in our tests, with or without rVV10, it missed over 50 measured formation enthalpies by 0.07 to 0.08 eV per atom and 147 volumes by 2.2% on average. Its competing phases and elements may have used any of our builds. Put on one zero, their energies agreed within 0.13 meV per atom in nine of ten, but about one magnetic run in fifty ended in another state."}, "notes": ["A learned potential took the relaxation's first steps, and DFT finished it. No distortion of lower symmetry was looked for, except any that an order of spins or orbitals brings, so the crystal may be unstable against one.", "The values with spin–orbit coupling rest on a further run, with no atom moved. All the others leave it out. With Pa to Cm we haven't tested the coupling's effect on the formation energy against measurement, and it can differ much between functionals and between programs.", "The hull is built from a list of measured and predicted phases of these elements, in the same method. Most of those were relaxed by a learned potential and then loosely by DFT, which in a few left the potential's cell as it was.", "In our tests the cohesive energies of Th to Cm missed by up to 1 eV per atom.", "Without spin–orbit coupling, which lowers free atoms of Tl, Pb, Bi and Po, the cohesive energy is too high.", "A label such as O1 counts that element's sites, in the structure's order.", "Our list of phases has no other structure of this formula, so none was compared.", "Uranium has no stable isotope, so this crystal is radioactive.", "Where empty 5f levels set the gap, that in r²SCAN can be far narrower than a hybrid functional's, and we haven't tested it against measurement.", "With spin–orbit coupling a gap in r²SCAN is usually too narrow, so it needn't be nearer the real one than the gap without."], "structure": {"cell": {"a": 7.35, "b": 7.9, "c": 10.759}, "sites": [["Tl", "4e", 0, 0.25, 0.5582], ["U", "4a", 0, 0, 0], ["Sb", "4c", 0.25, 0.25, 0.25], ["O", "4e", 0, 0.25, 0.3157], ["O", "4e", 0, 0.25, 0.9344], ["O", "16j", 0.1982, 0.0729, 0.1242]], "relaxed_in": "r²SCAN", "before_relaxation": {"source": "a calculated one from the Alexandria database", "space_group": "Imma", "cell": {"a": 7.435, "b": 7.968, "c": 10.872}, "sites": [["Tl", "4e", 0, 0.25, 0.563], ["U", "4a", 0, 0, 0], ["Sb", "4c", 0.25, 0.25, 0.25], ["O", "4e", 0, 0.25, 0.3186], ["O", "4e", 0, 0.25, 0.9361], ["O", "16j", 0.1963, 0.0717, 0.1244]]}}, "values": {"formation_energy_eV_per_atom": -2.204, "energy_above_hull_meV_per_atom": 12, "cohesive_energy_eV_per_atom": 5.22, "band_gap_eV": 2.01, "gap_is_direct": false, "least_direct_gap_eV": 2.08, "density_g_per_cm3": 7.02, "volume_Å3_per_atom": 17.35, "magnetic_order": "none", "formation_energy_with_spin_orbit_eV_per_atom": -2.207, "band_gap_with_spin_orbit_eV": 1.71, "least_direct_gap_with_spin_orbit_eV": 1.75, "dimensions_of_bonding": 3, "is_polar": false, "nearest_neighbours_Å": {"Sb–O": 1.97, "U–O": 2.06, "Tl–O": 2.61}, "neighbours": {"Tl": "1 O at 2.61 Å [4 more O at 3.28 Å]", "U": "6 O (4 at 2.06 and 2 at 2.10 Å) [UO₆ octahedron]", "Sb": "6 O (2 at 1.97 and 4 at 1.98 Å) [SbO₆ octahedron, angles 86 to 94°]", "O1": "2 Sb at 1.97 Å (138° apart) and 1 Tl at 2.61 Å", "O2": "2 U at 2.10 Å (141° apart)", "O3": "1 Sb at 1.98 Å and 1 U at 2.06 Å"}, "shortest_distances_of_other_pairs_Å": {"Sb–Sb": 3.67, "Tl–Sb": 3.79, "U–Sb": 3.81, "U–U": 3.95}, "lowest_mixture_of_other_formulas": [{"formula": "TlSbO3", "space_group": "R-3", "share_of_atoms": 0.556, "formation_energy_eV_per_atom": -1.397, "structure_is_from": "the Materials Project"}, {"formula": "UO3", "space_group": "I4/mmm", "share_of_atoms": 0.444, "formation_energy_eV_per_atom": -3.24, "structure_is_from": "our own calculations"}], "energy_above_that_mixture_meV_per_atom": 12}, "notes_on_the_results": {"notes": ["Through its 6 O, U shares corners with 2 U (U–O–U 141°) and 4 Sb. Through its 6 O, Sb shares corners with 4 U and 2 Sb (Sb–O–Sb 138°). That count leaves out Tl.", "The formation energy is relative to hcp Tl, α-U, rhombohedral Sb and O₂ molecules.", "No moments survive from a start with parallel spins.", "The band gap is indirect, from the zone-boundary point k = (0, 0.5, 0.5) to the zone-boundary point k = (0.5, 0, 0.5). The least direct gap lies at the zone-boundary point k = (0, 0, 1). Here k is in the reciprocal axes of the conventional cell."]}, "run_times": {"relaxation_and_ground_state": ["The learned potential PET-OMat, first guess at the structure, which DFT may not use (18 atoms): 6 s on 4 vCPUs (AMD EPYC).", "r²SCAN single point, 2 runs (18 atoms, 3×3×3 k-mesh): 10 s and 19 s (spin-polarised) on 4 vCPUs (Intel Xeon).", "r²SCAN relaxation (18 atoms, 3×3×3 k-mesh, 7 steps): 96 s on 4 vCPUs (Intel Xeon).", "r²SCAN relaxation (18 atoms, 5×5×5 k-mesh, 2 steps): 11 s on 16 vCPUs (AMD EPYC).", "r²SCAN single point with band energies (18 atoms, 3×3×3 k-mesh, bands at 56 k-points): 9 s on 16 vCPUs (Intel Xeon).", "r²SCAN single point with band energies, 2 runs (18 atoms, 3×3×3 k-mesh): 20 s (bands at 10 k-points) and 24 s (bands at 35 k-points) on 4 vCPUs (Intel Xeon).", "r²SCAN+SOC single point with band energies, 2 runs (18 atoms, 3×3×3 k-mesh): 13 s (bands at 10 k-points) and 17 s (with a search for the band edges over many further k-points) on 16 vCPUs (Intel Xeon).", "Together these used 25 vCPU-minutes."]}}